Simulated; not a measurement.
{"property": "hyperfine couplings of a paramagnetic defect, as ESR and ENDOR would see them", "host": "rock-salt MgO", "formula": "MgO", "defect": "N on a site of O next to Sc on a site of Mg", "symbol": "N_O–Sc_Mg", "charge": 1, "spin_S": "1/2", "method": "Every coupling is calculated by DFT, and not measured, in the plane-wave PAW program VASP 6.6.1 (a patched build), with the tensors as in Szász, Hornos, Marsman and Gali (Phys. Rev. B 88, 075202). Each is under its method's name: the screened hybrid HSE06; DD-PBE0, an unscreened hybrid with a share of 1/ε∞ = 0.333 of exact exchange (with ε∞ from r²SCAN in our DFT code); the meta-GGA r²SCAN; or the GGA PBEsol. With less exact exchange a trapped carrier tends to spread further. The cell has 160 sites, on r²SCAN's lattice from our DFT code, with the Γ point alone, a cutoff of 405 eV and the PAW files Mg_pv, N, O and Sc_sv. The starting structure and the spin came from an earlier search over sites, shapes and spins, in r²SCAN and HSE06 in our DFT code. HSE06 relaxed it at that spin, aiming at forces under 0.05 eV/Å. Each method was then made self-consistent at that one structure and spin, from HSE06's orbitals. The contact term includes VASP's perturbative term for the core's polarisation at N, O and Sc, which VASP finds with a GGA's potential in every method. It leaves out the frozen core's polarisation at Mg. The calculation is scalar-relativistic, with no spin–orbit coupling, and so has no g shift and no orbital term. It has no vibrations either. Nuclear spins, moments and abundances are from EasySpin's table, after Stone (IAEA INDC(NDS)-0658 and 0650).", "lab_check": "For nuclei other than transition-metal guests' own, the method passed its check against 73 measured couplings of 45 centres: HSE06's median error in a coupling's size was 7%, with 65 within 30%. DD-PBE0's was 7%, r²SCAN's 10% and PBEsol's 19%. HSE06's median error in 16 measured quadrupole couplings' sizes was 8%, and 58 of 71 centres had the point group of their source's model. Signs weren't checked, and many of the measured values were read from abstracts or from others' tables. Another 8 measured centres have no finished calculation.", "known_error": "In tests in HSE06 on a few centres, the largest coupling of the atom with the most spin changed by up to 7% in a cell twice as large (5 centres, in SiC, AlN, Si₃N₄ and HfO₂), by up to 3% with a higher cutoff and finer grids (9 centres), and by under 1% when relaxed further (10). In the first two of those tests, weaker couplings changed by up to 11% and 6%. All of those were at the Γ point. For five more centres in smaller cells of InGaZnO₄, In₂O₃ and ZnO, three of them at a mean-value point, the higher cutoff and finer grids changed none by over 4%. In narrower gaps the spin reaches further, and the errors are larger: for Se⁺ in Si, in PBEsol, 512 sites on a mesh changed the nearest Si's coupling by about 20%, and a weaker one by over a factor of two. Each PAW file was tested on a few small radicals or free ions, against all-electron X2C in PySCF in the same functional, with the coupling's operator by our own code. Each isotope below has VASP's error in a for the worst test with s-like spin, and for the worst with pure p or d spin, whose a comes from polarisation alone, where there was such a test. Those errors are percentages of the all-electron HSE06 value, and a positive one lies on the side away from zero. With p or d spin, much of r²SCAN's and PBEsol's difference from HSE06 in a is this error in the core's treatment, so b and the atoms' spins compare the functionals more fairly. The field gradients weren't tested in that way. Quadrupole couplings of B, Zn, Ga, Ge and In may be somewhat off. Searching 61 defects again, with three times the random moves, found a lower state at 7 of their 183 stable charges (4%).", "definitions": "Couplings are for H = S·A·I, with the state's whole spin S, and include the sign of the isotope's magnetic moment. The isotropic part a is the contact term. The axial part b is half of the dipolar principal value of largest size, so an axial tensor has a + 2b along its axis and a − b across it. At g = 2, 28.0 MHz splits a line by 1 mT. Vzz is the electric field gradient's principal value of largest size, and η is |Vxx − Vyy|/|Vzz|. In the methods other than HSE06, b and Vzz are from the principal values whose axes lie nearest to HSE06's. An atom's spin is the net spin, in electrons, of all the space that is nearer to it than to any other atom, so a vacancy's is shared among its neighbours. The parts by angular momentum are those within its PAW sphere, which misses much of a diffuse orbital and can take in some of a neighbour's. Places are in Å from the defect's middle. They and the axes are in the Cartesian frame of the primitive cell below. A small v is a vacancy.", "structure_in_HSE06": {"in_words": "One Sc lies on a 6-fold site of Mg, with 5 O at 2.10 Å and 1 N at 2.14 Å. One N lies on a 6-fold site of O, with 5 Mg at 2.13 to 2.17 Å and 1 Sc at 2.14 Å. Those two atoms are 2.14 Å apart.", "atoms_as_element_x_y_z_spin": ["Sc -1.07 0.00 0.00 0.00", "N 1.07 0.00 0.00 0.77", "O -3.16 0.00 0.00 0.00", "O -1.06 -2.10 0.01 0.01", "O -1.06 0.01 -2.10 0.01", "O -1.05 0.00 2.10 0.01", "O -1.05 2.10 0.00 0.01", "Mg 3.20 0.00 0.01 0.00", "Mg 1.10 2.17 -0.04 0.02", "Mg 1.09 -2.17 0.04 0.02", "Mg 1.09 0.04 -2.17 0.02", "Mg 1.10 -0.04 2.17 0.02", "O 1.05 -2.07 -2.07 0.05", "O 1.05 2.07 2.07 0.05"]}, "spin_on_all_atoms_by_element": {"HSE06": {"Mg": 0.06, "N": 0.77, "O": 0.17, "Sc": 0.0}, "DD-PBE0": {"Mg": 0.06, "N": 0.79, "O": 0.15, "Sc": 0.0}, "r²SCAN": {"Mg": 0.05, "N": 0.74, "O": 0.21, "Sc": -0.01}, "PBEsol": {"Mg": 0.05, "N": 0.65, "O": 0.3, "Sc": -0.01}}, "isotopes": {"¹⁴N": {"I": "1", "γ/2π_MHz/T": 3.078, "Q_barn": 0.02044, "natural_abundance_percent": 99.632, "tests_on_radicals": {"with s-like spin": {"all_electron_a_in_HSE06_MHz": 127, "VASP's_error_percent": {"HSE06": 2, "r²SCAN": 13, "PBEsol": 5}}, "with pure p spin": {"all_electron_a_in_HSE06_MHz": 26.2, "VASP's_error_percent": {"HSE06": 6, "r²SCAN": 67, "PBEsol": 22}}, "VASP's_error_in_b_in_HSE06_percent": 3}}, "⁴⁵Sc": {"I": "7/2", "γ/2π_MHz/T": 10.359, "Q_barn": -0.22, "natural_abundance_percent": 100.0, "tests_on_radicals": {"with pure d spin": {"all_electron_a_in_HSE06_MHz": -230, "VASP's_error_percent": {"HSE06": 3, "r²SCAN": -24, "PBEsol": 4}}, "with s-like spin": {"all_electron_a_in_HSE06_MHz": 1569, "VASP's_error_percent": {"HSE06": -4, "r²SCAN": 1, "PBEsol": -4}}, "VASP's_error_in_b_in_HSE06_percent": 13}}, "¹⁷O": {"I": "5/2", "γ/2π_MHz/T": -5.774, "Q_barn": -0.0256, "natural_abundance_percent": 0.038, "tests_on_radicals": {"with s-like spin": {"all_electron_a_in_HSE06_MHz": -275, "VASP's_error_percent": {"HSE06": 3, "r²SCAN": 15, "PBEsol": 6}}, "with pure p spin": {"all_electron_a_in_HSE06_MHz": -58.8, "VASP's_error_percent": {"HSE06": 5, "r²SCAN": 69, "PBEsol": 19}}, "VASP's_error_in_b_in_HSE06_percent": 2}}, "²⁵Mg": {"I": "5/2", "γ/2π_MHz/T": -2.608, "Q_barn": 0.199, "natural_abundance_percent": 10.0, "tests_on_radicals": {"with s-like spin": {"all_electron_a_in_HSE06_MHz": -177, "VASP's_error_percent": {"HSE06": 0, "r²SCAN": -6, "PBEsol": 0}}, "VASP's_error_in_b_in_HSE06_percent": 1}}}, "about_the_shells": "No symmetry was imposed on the runs. The approximate point group has those of the crystal's operations that keep the nearby atoms within 0.07 Å (0.2 Å in a flexible network, if its bonds match), and the main spins and their couplings within 15%, in HSE06 or on a mesh if one was run. Spins and tensors are averaged over it, since the supercell and its k-point often have less symmetry than the defect. Where they split like nuclei by more than that, the group found is too low. A shell is the nuclei of one element that lie about as far from the defect's middle and whose principal values match within about 5% of the largest, by symmetry or by chance. Its values are their mean, and its place, neighbours and axis are those of one of them. Only the defect's own atoms, those with the most spin and the most strongly coupled are given, and none that lies nearly as close to the defect's image in the next cell. The values are for one frozen structure, whose spin can be gathered on fewer atoms than ESR finds. A real centre that hops or tunnels between like distortions shows their average, and one on another of the host's sites may differ.", "approximate_point_group": "C2v", "shells": [{"nucleus": "¹⁴N", "count": 1, "role": "the defect's own and the one with the most spin in HSE06", "place_Å": "1.07 0.00 0.00", "neighbours": "5 Mg at 2.13 to 2.17 Å and 1 Sc at 2.14 Å", "spin_on_each_atom": {"HSE06": 0.771, "DD-PBE0": 0.792, "r²SCAN": 0.742, "PBEsol": 0.651}, "spin_in_its_sphere_in_HSE06": {"s": 0.014, "p": 0.493}, "isotropic_a_MHz": {"HSE06": 11.0, "DD-PBE0": 11.4, "r²SCAN": 32.4, "PBEsol": 10.6}, "core's_part_of_a_in_HSE06_MHz": -34.5, "axial_b_MHz": {"HSE06": 34.8, "DD-PBE0": 35.5, "r²SCAN": 34.2, "PBEsol": 29.2}, "principal_values_in_HSE06_MHz": [80.5, -23.9, -23.6], "axis_of_b_in_HSE06": "0.00 0.71 0.71", "quadrupole_coupling_eQVzz/h_MHz": {"HSE06": 6.74, "DD-PBE0": 6.89, "r²SCAN": 6.51, "PBEsol": 5.73}, "η_in_HSE06": 0.1}, {"nucleus": "⁴⁵Sc", "count": 1, "role": "the defect's own", "place_Å": "-1.07 0.00 0.00", "from_the_nearest_atom_with_the_most_spin_Å": 2.14, "neighbours": "5 O at 2.10 Å and 1 N at 2.14 Å", "spin_on_each_atom": {"HSE06": -0.004, "DD-PBE0": -0.004, "r²SCAN": -0.007, "PBEsol": -0.005}, "spin_in_its_sphere_in_HSE06": {"s": -0.002, "p": -0.002, "d": -0.006}, "isotropic_a_MHz": {"HSE06": -18.2, "DD-PBE0": -19.5, "r²SCAN": -22.3, "PBEsol": -15.2}, "core's_part_of_a_in_HSE06_MHz": 1.24, "axial_b_MHz": {"HSE06": 0.41, "DD-PBE0": 0.51, "r²SCAN": 0.4, "PBEsol": 0.23}, "principal_values_in_HSE06_MHz": [-18.9, -18.4, -17.4], "axis_of_b_in_HSE06": "0.00 0.71 0.71", "quadrupole_coupling_eQVzz/h_MHz": {"HSE06": 9.07, "DD-PBE0": 8.97, "r²SCAN": 9.45, "PBEsol": 10.4}, "η_in_HSE06": 0.26}, {"nucleus": "¹⁷O", "count": 2, "place_Å": "1.05 -2.07 -2.07", "from_the_nearest_atom_with_the_most_spin_Å": 2.92, "neighbours": "6 Mg at 2.10 to 2.14 Å", "spin_on_each_atom": {"HSE06": 0.049, "DD-PBE0": 0.044, "r²SCAN": 0.057, "PBEsol": 0.071}, "spin_in_its_sphere_in_HSE06": {"s": 0.002, "p": 0.043}, "isotropic_a_MHz": {"HSE06": -11.8, "DD-PBE0": -12.8, "r²SCAN": -14.2, "PBEsol": -7.67}, "core's_part_of_a_in_HSE06_MHz": 7.04, "axial_b_MHz": {"HSE06": -8.6, "DD-PBE0": -7.86, "r²SCAN": -9.82, "PBEsol": -11.4}, "principal_values_in_HSE06_MHz": [-29.0, -3.21, -3.21], "axis_of_b_in_HSE06": "0.00 0.71 0.71", "quadrupole_coupling_eQVzz/h_MHz": {"HSE06": -0.9, "DD-PBE0": -0.81, "r²SCAN": -1.01, "PBEsol": -1.22}, "η_in_HSE06": 0.27}, {"nucleus": "¹⁷O", "count": 4, "place_Å": "-1.06 -2.10 0.01", "from_the_nearest_atom_with_the_most_spin_Å": 2.99, "neighbours": "1 Sc at 2.10 Å and 5 Mg at 2.12 to 2.15 Å", "spin_on_each_atom": {"HSE06": 0.009, "DD-PBE0": 0.008, "r²SCAN": 0.011, "PBEsol": 0.014}, "spin_in_its_sphere_in_HSE06": {"p": 0.009}, "isotropic_a_MHz": {"HSE06": -1.37, "DD-PBE0": -1.54, "r²SCAN": -1.77, "PBEsol": -0.71}, "core's_part_of_a_in_HSE06_MHz": 1.42, "axial_b_MHz": {"HSE06": -2.0, "DD-PBE0": -1.86, "r²SCAN": -2.28, "PBEsol": -2.63}, "principal_values_in_HSE06_MHz": [-5.38, 0.64, 0.62], "axis_of_b_in_HSE06": "0.83 0.56 -0.04", "quadrupole_coupling_eQVzz/h_MHz": {"HSE06": 0.35, "DD-PBE0": 0.35, "r²SCAN": 0.37, "PBEsol": 0.37}, "η_in_HSE06": 0.44}, {"nucleus": "¹⁷O", "count": 4, "place_Å": "3.17 0.01 -2.11", "from_the_nearest_atom_with_the_most_spin_Å": 2.98, "neighbours": "6 Mg at 2.08 to 2.12 Å", "spin_on_each_atom": {"HSE06": 0.008, "DD-PBE0": 0.007, "r²SCAN": 0.01, "PBEsol": 0.014}, "spin_in_its_sphere_in_HSE06": {"p": 0.007}, "isotropic_a_MHz": {"HSE06": -0.82, "DD-PBE0": -0.93, "r²SCAN": -1.09, "PBEsol": -0.17}, "core's_part_of_a_in_HSE06_MHz": 1.16, "axial_b_MHz": {"HSE06": -1.72, "DD-PBE0": -1.56, "r²SCAN": -2.04, "PBEsol": -2.53}, "principal_values_in_HSE06_MHz": [-4.26, 0.92, 0.89], "axis_of_b_in_HSE06": "0.74 0.05 -0.68", "quadrupole_coupling_eQVzz/h_MHz": {"HSE06": -0.15, "DD-PBE0": -0.16, "r²SCAN": -0.14, "PBEsol": -0.11}, "η_in_HSE06": 0.37}, {"nucleus": "²⁵Mg", "count": 1, "place_Å": "3.20 0.00 0.01", "from_the_nearest_atom_with_the_most_spin_Å": 2.13, "neighbours": "5 O at 2.07 to 2.12 Å and 1 N at 2.13 Å", "spin_on_each_atom": {"HSE06": -0.003, "DD-PBE0": -0.003, "r²SCAN": -0.004, "PBEsol": -0.003}, "spin_in_its_sphere_in_HSE06": {"s": -0.001, "p": -0.001}, "isotropic_a_MHz": {"HSE06": 2.9, "DD-PBE0": 2.96, "r²SCAN": 2.85, "PBEsol": 2.73}, "axial_b_MHz": {"HSE06": -0.19, "DD-PBE0": -0.19, "r²SCAN": -0.15, "PBEsol": -0.17}, "principal_values_in_HSE06_MHz": [3.12, 3.05, 2.51], "axis_of_b_in_HSE06": "1.00 0.00 0.00", "quadrupole_coupling_eQVzz/h_MHz": {"HSE06": -4.75, "DD-PBE0": -4.67, "r²SCAN": -5.12, "PBEsol": -5.11}, "η_in_HSE06": 0.07}, {"nucleus": "²⁵Mg", "count": 4, "place_Å": "1.09 0.04 -2.17", "from_the_nearest_atom_with_the_most_spin_Å": 2.17, "neighbours": "5 O at 2.04 to 2.15 Å and 1 N at 2.17 Å", "spin_on_each_atom": {"HSE06": 0.015, "DD-PBE0": 0.016, "r²SCAN": 0.013, "PBEsol": 0.012}, "spin_in_its_sphere_in_HSE06": {"p": 0.003, "d": 0.002}, "isotropic_a_MHz": {"HSE06": -0.42, "DD-PBE0": -0.77, "r²SCAN": 0.03, "PBEsol": 0.23}, "axial_b_MHz": {"HSE06": -1.02, "DD-PBE0": -1.06, "r²SCAN": -0.98, "PBEsol": -0.81}, "principal_values_in_HSE06_MHz": [-2.47, 0.61, 0.6], "axis_of_b_in_HSE06": "-0.02 -0.08 1.00", "quadrupole_coupling_eQVzz/h_MHz": {"HSE06": 1.56, "DD-PBE0": 1.49, "r²SCAN": 1.81, "PBEsol": 1.89}, "η_in_HSE06": 0.74}, {"nucleus": "¹⁷O", "count": 2, "place_Å": "1.05 -2.13 2.13", "from_the_nearest_atom_with_the_most_spin_Å": 3.01, "neighbours": "6 Mg at 2.09 to 2.12 Å", "spin_on_each_atom": {"HSE06": -0.002, "DD-PBE0": -0.002, "r²SCAN": -0.002, "PBEsol": -0.002}, "spin_in_its_sphere_in_HSE06": {"p": -0.001}, "isotropic_a_MHz": {"HSE06": 1.47, "DD-PBE0": 1.54, "r²SCAN": 1.75, "PBEsol": 1.36}, "core's_part_of_a_in_HSE06_MHz": -0.16, "axial_b_MHz": {"HSE06": -0.12, "DD-PBE0": -0.11, "r²SCAN": -0.06, "PBEsol": -0.12}, "principal_values_in_HSE06_MHz": [1.62, 1.55, 1.23], "axis_of_b_in_HSE06": "-0.04 -0.71 0.71", "quadrupole_coupling_eQVzz/h_MHz": {"HSE06": 0.38, "DD-PBE0": 0.37, "r²SCAN": 0.41, "PBEsol": 0.43}, "η_in_HSE06": 0.02}], "agreement_between_methods": {"about": "Each is against HSE06. The overlap is 1 − Σ|s − s′|/Σ(|s| + |s′|) over all atoms, and is 1 where their spins are the same. The counts and the mean are over the shells above that have a principal value of 5 MHz or more in HSE06, and the mean is of the changes' sizes, in the principal value whose axis lies nearest to that of HSE06's largest.", "DD-PBE0": {"overlap_of_the_atoms'_spins": 0.98, "shells_with_the_same_sign_of_a": "4 of 4", "same_strongest_shell": true, "mean_change_in_the_largest_principal_value_percent": 3}, "r²SCAN": {"overlap_of_the_atoms'_spins": 0.96, "shells_with_the_same_sign_of_a": "4 of 4", "same_strongest_shell": true, "mean_change_in_the_largest_principal_value_percent": 20}, "PBEsol": {"overlap_of_the_atoms'_spins": 0.87, "shells_with_the_same_sign_of_a": "4 of 4", "same_strongest_shell": true, "mean_change_in_the_largest_principal_value_percent": 12}}, "host_crystal": {"space_group": "Fm-3m", "primitive_cell_Å": ["2.1019 -2.1019 0.0000", "-2.1019 0.0000 -2.1019", "2.1019 2.1019 0.0000"], "supercell_matrix": [[1, 4, 5], [-1, -2, 3], [3, -2, -1]], "nearest_image_Å": 12.6}, "run_times": ["a rough start in PBEsol or PBEsol+U, an HSE06 relaxation, and the couplings in HSE06 and then in the three other methods, in VASP (160 atoms): 10,514 s on 16 vCPUs (AMD EPYC)."]}